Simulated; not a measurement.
{"guest": "Ge", "face": "IrSi(011)", "about": "Ge in place of Si, from the face inwards. That bears on whether it gathers at the face of a growing film of IrSi, or is buried in it. The face was cut from the crystal with a = 5.56, b = 3.29, c = 6.27 Å, with Si outermost.", "method": "Plane-wave PAW DFT in VASP 6.6.1, with its usual datasets at 450 eV. rev-vdW-DF2 made the structures, from the proposals of the learned potential PET-MAD. RPBE, BEEF-vdW and r²SCAN+rVV10 are single points on those, with all lengths scaled to each one's own lattice. The face is an ideal one, in a small cell with no other defect, and energies are electronic unless they say otherwise. The slab is Ir32Si32, 10.3 Å thick with its lowest 20 atoms held, in a cell of 0.79 nm² by 24.1 Å. Its k-mesh is 3×3 for structures and 4×4 shifted for energies, which are extrapolated from a Gaussian smearing of 0.2 eV, and have a dipole correction. The slab's runs have no spin, and each state was tested for a magnet from one start in rev-vdW-DF2. Against rev-vdW-DF2's, lengths are +0.6% in RPBE, +0.3% in BEEF-vdW, -0.5% in r²SCAN+rVV10. The guest is counted from solid Ge, and the atom that it replaces from solid Si, which needn't be in equilibrium with this compound.", "search": "One Si atom was replaced in each of 4 of its planes. At each site, PET-MAD relaxed 32 starts up to 1.5 Å off the site, and DFT the lowest one or two that stayed within 2.4 Å of it and left the other atoms on theirs. Any structure in which whole planes of the film had slid was set aside, even if lower, since these values are for the unfaulted film. The guest may be lower between the atoms, on top of the face, or where a neighbour has filled the site, none of which is sought here, and nor is any barrier.", "known_errors": ["Our check against measurements, mostly quoted ones, had only lone atoms in pure metals, with no halogen and only two on a lattice site. It added the interstitials' zero-point energies. For the deepest H's energy against the enthalpy of solution in the bulk, in 14 cases (H), rev-vdW-DF2 was off by a mean 0.11 eV (24% of their mean size), and by 21% in the changes between them, which met our mark. The first figure is 42% in RPBE, 52% in BEEF-vdW and 23% in r²SCAN+rVV10. For the face's state against the deepest, beside the enthalpy of segregation, in 15 cases (C, S, Si and H), rev-vdW-DF2 was off by a mean 0.29 eV (23% of their mean size), and by 56% in the changes between them, which missed our mark. The first figure is 25% in RPBE, 25% in BEEF-vdW and 30% in r²SCAN+rVV10. Those on a lattice site were off by 0.70 eV (50%) and 0.75 eV (79%), against measurements that we had marked beforehand as weak.", "In random samples, the differences between a case's states and tops moved by a mean 0.01 eV (1% of their mean size) and at most 0.10 eV, in 174 cases, with two more k-points each way in rev-vdW-DF2. Lone atoms' formation energies then moved by a mean 0.01 eV (1% of their mean size) and at most 0.14 eV, in 171 cases. The Bader charges' grid wasn't tested.", "Our DFT code, a second code with its own datasets, differed on the energies between states and tops by a mean 0.02 eV (1% of their mean size) and at most 0.14 eV, in 122 cases, and in r²SCAN+rVV10 by a mean 0.02 eV (1% of their mean size) and at most 0.15 eV, in 122 cases. It didn't repeat the formation energies.", "On lattice sites, a larger slab moved those differences in rev-vdW-DF2 by a mean 0.11 eV (13% of their mean size) and at most 0.53 eV, in 18 cases, and the formation energies by a mean 0.09 eV (5% of their mean size) and at most 0.59 eV, in 20 cases.", "Between the atoms, a larger slab moved those differences in rev-vdW-DF2 by a mean 0.08 eV (4% of their mean size) and at most 0.37 eV, in 9 cases, and the formation energies by a mean 0.05 eV (4% of their mean size) and at most 0.20 eV, in 9 cases.", "With three times the starts, on the same potential, 1 of 119 states and 1 of 15 tops were new or over 0.05 eV lower."], "sites": [{"site_under_the_outermost_atoms_Å": 0.0, "the_guest_lies": "in the site", "formation_energy_eV": {"rev-vdW-DF2": 0.26, "RPBE": 0.32, "BEEF-vdW": 0.25, "r²SCAN+rVV10": 0.34, "range": "0.09 eV, 31% of their mean size", "signs": "agree"}, "energy_over_that_at_4.5_Å_eV": {"rev-vdW-DF2": -0.53, "RPBE": -0.52, "BEEF-vdW": -0.65, "r²SCAN+rVV10": -0.51, "range": "0.14 eV, 25% of their mean size", "signs": "agree"}, "in_rev-vdW-DF2": {"move_off_the_site_Å": 0.24, "height_over_the_clean_face's_outermost_atoms_Å": 0.24, "nearest_neighbours_Å": {"Ir": [2.49, 2.52, 2.54, 2.55], "Si": [2.69]}, "bader_charge_e": 0.43, "largest_move_of_a_film_atom_Å": 0.08, "it_and_its_neighbours_Å": "Ge 0.00 0.00 0.24; Ir -2.29 0.45 -0.60; Ir 1.03 -2.00 -0.89; Ir 2.33 0.51 -0.63; Ir -0.15 2.30 -0.85; Si -1.30 -1.58 -1.51"}}, {"site_under_the_outermost_atoms_Å": 1.5, "the_guest_lies": "in the site", "formation_energy_eV": {"rev-vdW-DF2": 0.79, "RPBE": 0.85, "BEEF-vdW": 0.85, "r²SCAN+rVV10": 0.82, "range": "0.06 eV, 7% of their mean size", "signs": "agree"}, "energy_over_that_at_4.5_Å_eV": {"rev-vdW-DF2": -0.01, "RPBE": 0.0, "BEEF-vdW": -0.05, "r²SCAN+rVV10": -0.03, "range": "0.05 eV, of values near zero", "signs": "too near zero to tell"}, "in_rev-vdW-DF2": {"move_off_the_site_Å": 0.12, "height_over_the_clean_face's_outermost_atoms_Å": -1.56, "nearest_neighbours_Å": {"Ir": [2.49, 2.51, 2.51, 2.52, 2.53, 2.64], "Si": [2.63, 2.92]}, "bader_charge_e": 0.52, "largest_move_of_a_film_atom_Å": 0.19, "it_and_its_neighbours_Å": "Ge 0.00 0.00 -1.56; Ir -0.11 2.36 -0.78; Ir 2.24 0.39 -0.50; Ir 0.91 -2.17 -0.69; Ir -0.46 -1.02 -3.82; Ir -2.28 0.47 -0.57; Si -1.31 -1.63 0.04; Ir 0.89 1.49 -3.55; Si -2.63 -0.60 -2.67"}}, {"site_under_the_outermost_atoms_Å": 2.7, "the_guest_lies": "in the site", "formation_energy_eV": {"rev-vdW-DF2": 0.84, "RPBE": 0.88, "BEEF-vdW": 0.88, "r²SCAN+rVV10": 0.86, "range": "0.04 eV, 5% of their mean size", "signs": "agree"}, "energy_over_that_at_4.5_Å_eV": {"rev-vdW-DF2": 0.04, "RPBE": 0.03, "BEEF-vdW": -0.02, "r²SCAN+rVV10": 0.01, "range": "0.06 eV, of values near zero", "signs": "too near zero to tell"}, "in_rev-vdW-DF2": {"move_off_the_site_Å": 0.07, "height_over_the_clean_face's_outermost_atoms_Å": -2.6, "nearest_neighbours_Å": {"Ir": [2.45, 2.5, 2.51, 2.56, 2.59, 2.6], "Si": [2.8, 2.94]}, "bader_charge_e": 0.65, "largest_move_of_a_film_atom_Å": 0.2, "it_and_its_neighbours_Å": "Ge 0.00 0.00 -2.60; Ir 0.45 1.06 -0.44; Ir -0.95 2.11 -3.56; Ir 0.16 -2.35 -3.48; Ir 2.27 -0.45 -3.68; Ir -0.85 -1.47 -0.65; Ir -2.28 -0.42 -3.78; Si 1.29 1.62 -4.48; Si 2.65 0.62 -1.49"}}, {"site_under_the_outermost_atoms_Å": 4.5, "the_guest_lies": "in the site", "formation_energy_eV": {"rev-vdW-DF2": 0.8, "RPBE": 0.85, "BEEF-vdW": 0.9, "r²SCAN+rVV10": 0.85, "range": "0.10 eV, 12% of their mean size", "signs": "agree"}, "in_rev-vdW-DF2": {"move_off_the_site_Å": 0.24, "height_over_the_clean_face's_outermost_atoms_Å": -4.47, "nearest_neighbours_Å": {"Ir": [2.47, 2.5, 2.52, 2.54, 2.62, 2.63], "Si": [2.79, 2.84]}, "bader_charge_e": 0.56, "largest_move_of_a_film_atom_Å": 0.32, "it_and_its_neighbours_Å": "Ge 0.00 0.00 -4.47; Ir -0.39 -1.02 -6.69; Ir 1.00 -2.09 -3.53; Ir -0.15 2.36 -3.60; Ir -2.25 0.46 -3.40; Ir 2.33 0.44 -3.36; Ir 0.94 1.50 -6.42; Si -1.27 -1.61 -2.57; Si -2.57 -0.58 -5.54"}}], "run_times": ["rev-vdW-DF2 single points on a crystal at several volumes in VASP, 3 runs (2 to 8 atoms): 395 to 931 s each on 16 vCPUs (AMD EPYC).", "RPBE single points on a crystal at several volumes in VASP, 3 runs (2 to 8 atoms): 23 to 225 s each on 16 vCPUs (AMD EPYC).", "BEEF-vdW single points on a crystal at several volumes in VASP, 3 runs (2 to 8 atoms): 395 to 875 s each on 16 vCPUs (AMD EPYC).", "r²SCAN+rVV10 single points on a crystal at several volumes in VASP, 3 runs (2 to 8 atoms): 207 to 589 s each on 16 vCPUs (AMD EPYC).", "a search with the learned potential PET-MAD, 5 runs (64 atoms): 47 to 78 s each on 16 vCPUs (AMD EPYC).", "rev-vdW-DF2 relaxation of a slab in VASP, with the learned potential PET-MAD choosing the steps, 6 runs (64 atoms): 848 to 1,633 s each on 16 vCPUs (AMD EPYC).", "rev-vdW-DF2 single point on a slab in VASP, with Bader's charges by critic2, 5 runs (64 atoms): 408 to 670 s each on 16 vCPUs (AMD EPYC).", "RPBE, BEEF-vdW and r²SCAN+rVV10 single points on a slab in VASP, 5 runs (64 atoms): 1,729 to 2,709 s each on 16 vCPUs (AMD EPYC, Intel Xeon).", "rev-vdW-DF2 test for spin in VASP, 5 runs (64 atoms): 883 to 1,368 s each on 16 vCPUs (AMD EPYC, Intel Xeon)."]}